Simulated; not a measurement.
{"material": "amorphous Hf₆₄La₃₆ oxide", "family": "amorphous high-κ oxides", "design": {"base": "Hf", "second": "La", "second_percent": 36, "third": null, "third_percent": 0, "fourth": null, "fourth_percent": 0, "nitrogen": 0}, "nominal_atomic_percent": {"Hf": 22.7, "La": 12.77, "O": 64.54}, "method": "One cell of this glass, which learned potentials quenched from the melt and DFT then relaxed. One cell's values scatter about the glass's. Springs kept the hot anions from pairing. So fast a quench leaves more disorder than a real glass has, and the composition may really crystallise or unmix. VASP then calculated the cells in r²SCAN+rVV10 at one k-point, without spin. A cell counts as relaxed if no force is over 0.15 eV/Å. A learned potential proposes how the ions follow a strain or a field, and directions in which it slides are pinned. That can leave one cell's modulus a fifth too high. The moduli are Voigt's averages, an upper bound. Neighbours are counted within 1.32 times the cation's usual distance to its three nearest anions, and their means are over the cations. The mean bond length averages each kind of bond's median. The formation energy is from the elements' crystals and molecules, whose runs had their own cutoff and k-meshes, with no correction. The electrons' responses are plain r²SCAN's. The spectrum is of independent electrons on a finer mesh, with the empty bands raised by HSE06's shift. Tauc's line is fitted where α is 30,000 to 200,000 per cm, and no gap is given where it ends well below the cells' lowest transitions. The index is at 633 nm, from ε∞ in a finite field, with that spectrum's dispersion.", "check_against_measurements": {"summary": "Against measurements on dense films and bulk glasses of oxides and oxynitrides, this method's mean error, and its root-mean-square error in a change, were: density 1% low and 5% (45 cases); Young's modulus 18% low and 21% (29 cases); index 1% high and 3% (34 cases); dielectric constant κ 3% low and 37% (76 cases); Tauc gap 13% low and 23% (31 cases, and 1 with no value). Over amorphous materials of all sorts, they were 1% high and 2% for 50 bond lengths, and 1% high and 13% for 53 coordination numbers. No formation energy or thermal conductivity was compared.", "properties": {"density": {"bar": "met", "least_change_taken_as_resolved": "12%"}, "Young's modulus": {"bar": "missed, with an error in a change of 21% (23% among films), against a bar of 11% and 64% for predicting no change", "least_change_taken_as_resolved": "26%"}, "refractive index": {"bar": "missed, with an error in a change of 4.1% among films, against a bar of 3.5% and 19% for predicting no change", "least_change_taken_as_resolved": "7%"}, "dielectric constant κ": {"bar": "missed, with an error in a change of 37% (45% among films), against a bar of 15% and 90% for predicting no change", "least_change_taken_as_resolved": "57%"}, "Tauc gap": {"bar": "missed, with an error in a change of 23%, against a bar of 9% and 39% for predicting no change", "least_change_taken_as_resolved": "26%"}, "mean bond length": {"bar": "missed, with an error in a change of 2.7% among films, against a bar of 2% and 22% for predicting no change", "least_change_taken_as_resolved": "4%"}, "mean coordination number": {"bar": "missed, with an error in a change of 13% (15% among films), against a bar of 10% and 69% for predicting no change", "least_change_taken_as_resolved": "17%"}}}, "known_limit": "In the comparison with measurements, five of nine films with much La or Zr had a calculated κ of 1.6 to 1.8 times the measured one, though two of LaLuO₃ had a third too little. So a rise in κ that comes from adding either may not be real.", "atoms_in_the_cell": {"Hf": 22, "La": 12, "O": 62}, "density_g_per_cm3": 8.482, "youngs_modulus_gpa": 140.048, "mean_coordination": 6.853, "mean_bond_length_angstrom": 2.267, "formation_energy_ev_per_atom": -3.788, "static_dielectric_constant": 22.418, "refractive_index": 2.101, "tauc_gap_ev": 5.327, "bulk_modulus_gpa": 121.643, "shear_modulus_gpa": 53.53, "electronic_dielectric_constant": 4.288, "hse06_gap_between_levels_at_gamma_ev": 5.211, "failures": [], "structure_from_the_learned_potential": {"cubic_cell_side_angstrom": 10.924, "positions_angstrom": {"Hf": [[6.86, 7.055, 2.598], [10.13, 1.47, 9.653], [7.45, 7.268, 6.441], [6.409, 0.926, 2.802], [8.499, 9.6, 4.203], [4.162, 2.547, 5.592], [1.587, 3.561, 4.069], [9.952, 7.838, 1.603], [6.962, 3.899, 4.713], [7.039, 6.15, 10.147], [1.644, 5.756, 1.64], [5.023, 5.267, 7.74], [1.664, 4.913, 7.318], [10.145, 9.426, 6.939], [10.116, 0.253, 1.53], [4.321, 10.366, 9.32], [10.173, 6.456, 9.315], [1.036, 8.795, 4.247], [4.02, 6.348, 4.687], [7.374, 9.425, 0.061], [3.144, 6.625, 9.791], [9.543, 1.847, 4.399]], "La": [[1.247, 1.167, 6.781], [3.908, 8.677, 1.713], [4.658, 4.16, 1.95], [6.659, 2.009, 10.523], [4.282, 9.868, 4.864], [7.048, 0.544, 7.006], [8.561, 3.993, 7.782], [2.585, 1.077, 2.004], [1.253, 9.575, 9.839], [10.053, 5.812, 4.614], [2.962, 2.542, 9.66], [9.087, 4.216, 1.415]], "O": [[4.272, 2.341, 0.57], [8.079, 6.633, 8.258], [3.557, 4.256, 4.46], [2.313, 7.564, 0.456], [7.979, 2.399, 5.835], [5.204, 6.599, 9.319], [0.718, 0.832, 0.117], [3.249, 6.237, 2.764], [10.616, 0.021, 8.266], [6.464, 4.389, 9.055], [4.746, 0.737, 6.295], [6.413, 0.019, 0.988], [8.323, 1.812, 8.694], [6.776, 5.425, 1.078], [2.343, 3.478, 2.193], [9.47, 0.094, 5.528], [1.046, 9.851, 6.034], [9.402, 2.146, 0.504], [0.262, 4.646, 2.831], [8.912, 10.706, 10.74], [3.037, 5.12, 0.294], [8.059, 9.221, 6.725], [0.579, 7.26, 2.896], [2.776, 7.915, 4.901], [5.09, 1.333, 8.993], [3.467, 10.438, 0.164], [1.214, 5.155, 5.356], [10.91, 9.367, 0.794], [4.578, 0.077, 2.922], [6.791, 2.683, 1.813], [5.989, 5.439, 3.738], [10.483, 5.316, 7.572], [5.634, 3.839, 6.395], [0.082, 1.529, 2.932], [2.591, 0.366, 8.601], [8.82, 6.346, 2.578], [2.258, 9.896, 3.154], [6.036, 7.891, 0.816], [8.596, 7.608, 10.716], [3.345, 8.585, 9.026], [3.328, 5.887, 6.638], [1.366, 6.281, 8.933], [2.599, 1.749, 4.524], [8.87, 4.944, 10.024], [8.503, 0.605, 2.964], [10.483, 8.28, 8.522], [10.831, 6.278, 0.442], [10.147, 8.115, 5.353], [8.718, 3.638, 3.729], [8.087, 8.859, 2.154], [7.676, 7.745, 4.472], [6.313, 9.785, 9.309], [7.985, 5.343, 5.842], [0.426, 2.749, 8.716], [3.399, 4.682, 8.762], [0.074, 2.771, 5.38], [2.659, 3.072, 6.948], [5.176, 7.934, 3.603], [10.298, 9.632, 3.162], [5.616, 2.459, 4.091], [5.561, 6.841, 6.373], [6.722, 10.582, 4.549]]}}, "structure_relaxed_by_dft": {"cubic_cell_side_angstrom": 10.884, "positions_angstrom": {"Hf": [[6.832, 7.043, 2.583], [10.095, 1.46, 9.626], [7.419, 7.24, 6.419], [6.396, 0.924, 2.787], [8.472, 9.561, 4.211], [4.152, 2.518, 5.584], [1.577, 3.533, 4.057], [9.914, 7.797, 1.593], [6.928, 3.887, 4.703], [6.999, 6.148, 10.112], [1.634, 5.714, 1.636], [4.998, 5.244, 7.707], [1.633, 4.874, 7.29], [10.126, 9.388, 6.915], [10.088, 0.257, 1.539], [4.297, 10.346, 9.248], [10.127, 6.426, 9.278], [1.033, 8.746, 4.223], [4.0, 6.317, 4.671], [7.364, 9.411, 0.029], [3.121, 6.589, 9.742], [9.5, 1.846, 4.395]], "La": [[1.233, 1.156, 6.736], [3.882, 8.631, 1.687], [4.646, 4.149, 1.97], [6.611, 2.069, 10.478], [4.244, 9.843, 4.831], [7.023, 0.517, 7.009], [8.537, 3.966, 7.753], [2.569, 1.07, 1.992], [1.247, 9.537, 9.806], [10.019, 5.768, 4.612], [2.92, 2.536, 9.655], [9.049, 4.204, 1.414]], "O": [[4.262, 2.321, 0.597], [8.04, 6.62, 8.243], [3.555, 4.218, 4.439], [2.276, 7.525, 0.437], [7.943, 2.375, 5.813], [5.178, 6.583, 9.269], [0.748, 0.854, 0.118], [3.234, 6.216, 2.753], [10.583, 0.021, 8.24], [6.43, 4.37, 9.037], [4.713, 0.702, 6.309], [6.433, 0.044, 0.96], [8.294, 1.802, 8.673], [6.752, 5.418, 1.088], [2.317, 3.482, 2.17], [9.46, 0.106, 5.53], [1.059, 9.806, 6.013], [9.36, 2.114, 0.524], [0.242, 4.613, 2.828], [8.938, 10.639, 10.678], [3.054, 5.096, 0.291], [8.042, 9.192, 6.67], [0.586, 7.216, 2.883], [2.768, 7.89, 4.893], [5.043, 1.37, 8.966], [3.458, 10.41, 0.139], [1.244, 5.143, 5.315], [0.009, 9.335, 0.818], [4.573, 0.062, 2.873], [6.785, 2.699, 1.826], [5.958, 5.421, 3.737], [10.424, 5.317, 7.494], [5.614, 3.799, 6.387], [0.1, 1.536, 2.936], [2.568, 0.362, 8.553], [8.792, 6.331, 2.584], [2.252, 9.84, 3.12], [6.027, 7.874, 0.769], [8.58, 7.579, 10.675], [3.336, 8.552, 8.994], [3.311, 5.857, 6.621], [1.339, 6.234, 8.901], [2.587, 1.711, 4.516], [8.828, 4.916, 9.986], [8.485, 0.602, 2.969], [10.446, 8.25, 8.502], [10.784, 6.226, 0.443], [10.101, 8.084, 5.323], [8.679, 3.635, 3.726], [8.054, 8.831, 2.137], [7.641, 7.708, 4.454], [6.318, 9.79, 9.22], [7.938, 5.322, 5.829], [0.403, 2.782, 8.685], [3.37, 4.654, 8.722], [0.056, 2.795, 5.383], [2.649, 3.052, 6.918], [5.158, 7.906, 3.573], [10.262, 9.6, 3.164], [5.586, 2.438, 4.073], [5.53, 6.824, 6.343], [6.694, 10.549, 4.536]]}}, "run_times": ["melt and quench on the learned potential PET-MAD-S 1.6, 6 runs (96 to 104 atoms): 4,914 to 8,877 s each on 4 vCPUs (AMD EPYC, Intel Xeon).", "r²SCAN+rVV10 relaxation in VASP, 6 runs (96 to 104 atoms): 467 to 5,344 s each on 16 vCPUs (AMD EPYC, Intel Xeon).", "r²SCAN response to a field in VASP, 4 runs (96 to 104 atoms): 1,469 to 3,725 s each on 16 vCPUs (AMD EPYC, Intel Xeon).", "r²SCAN response to a field in VASP (again, by damped steps, as the Born charges had missed their sum rule), 2 runs (96 atoms): 2,669 to 2,773 s each on 16 vCPUs (AMD EPYC, Intel Xeon).", "r²SCAN+rVV10 force constants in VASP, 4 runs (96 to 104 atoms): 794 to 1,694 s each on 16 vCPUs (AMD EPYC, Intel Xeon).", "r²SCAN+rVV10 elastic constants in VASP, 6 runs (96 to 104 atoms): 1,416 to 4,080 s each on 16 vCPUs (AMD EPYC, Intel Xeon).", "HSE06 levels in VASP, 4 runs (96 to 104 atoms): 280 to 495 s each on 16 vCPUs (AMD EPYC, Intel Xeon).", "r²SCAN optical spectrum in VASP, 4 runs (96 to 104 atoms): 707 to 1,471 s each on 16 vCPUs (AMD EPYC, Intel Xeon)."]}